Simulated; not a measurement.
{"formula": "Ta6CrAl", "space_group": "Pm-3", "property": "electric field gradients and quadrupole couplings", "method": {"name": "r²SCAN", "program": "dft", "known_error": "In our tests on 74 crystals, none a known magnet or with a U, 83 quadrupole couplings lay typically 10% from the measured ones, but small ones can be far off, and in four salts with nearly degenerate d orbitals Fe's Mössbauer splittings were mostly 1.6 to 3 times too large."}, "notes": ["The gradients are for atoms at rest. Vzz is the tensor's principal value of largest size. A coupling is the size of eQVzz/h, for the isotope's tabulated quadrupole moment Q (Stone, IAEA, INDC(NDS)-0833, 2021).", "Spin–orbit coupling is left out, which can move the gradients at and beside Ta. In our tests it moved some heavy elements' by next to nothing, and Bi's in Bi₂Se₃ by over half.", "The gradients are those of the magnetic state, whose order, uneven filling of the orbitals or slight distortion can give a site a gradient or an asymmetry that the structure's symmetry forbids. Where it makes a site's atoms differ, the largest is given. An NQR line leaves out the hyperfine field of that order, which would split it.", "The remaining notes are on the crystal's structure and ground state.", "r²SCAN puts the magnetic metals Cr, Fe and Co too low in energy beside many of their compounds, so one that has been made can seem unstable, most of all where that element is among its competing phases.", "r²SCAN can give a metal moments that are too large, or that the real one lacks, and can choose the wrong order."], "structure": {"cell": {"a": 5.159}, "sites": [["Ta", "6f", 0.2471, 0, 0.5], ["Cr", "1a", 0, 0, 0], ["Al", "1b", 0.5, 0.5, 0.5]], "relaxed_in": "r²SCAN", "starting_structure": "a guess, made by putting other elements into a known structure and scaling its cell"}, "values": {"sites": {"Ta": {"Vzz_1e21_V_per_m2": 25.5, "asymmetry": 0.69, "Vzz_axis": "along ⟨100⟩ (towards a neighbouring Ta)", "isotope": "181Ta", "quadrupole_coupling_size_MHz": 1952, "highest_NQR_line_MHz": 397}, "Cr": {"Vzz_1e21_V_per_m2": 0.0}, "Al": {"Vzz_1e21_V_per_m2": 0.0}}}, "ground_state": {"method": "r²SCAN", "program": "dft", "energy_above_hull_meV_per_atom": 56, "magnetic_order": "ferromagnetic"}, "notes_on_the_results": {"notes": ["By Löwdin's projections, Ta's d orbitals hold 4.14 electrons, and dxy + dx²−y² − (dxz + dyz)/2 − dz² is −0.23, with z along the axis of Vzz. These counts move charge from anions to cations, so they compare only between sites with like neighbours, and to about 0.03 electron. A positive imbalance makes Vzz more positive, but uneven p orbitals, which aren't counted, often outweigh it."]}, "run_times": {"this_property": ["r²SCAN single point with electric field gradients, 2 runs (8 atoms, spin-polarised): 23 s (2,662 k-points) and 23 s (1,372 k-points) on 16 vCPUs (AMD EPYC).", "r²SCAN single point (8 atoms, 686 k-points, spin-polarised): 54 s on 4 vCPUs (AMD EPYC).", "Together these used 16 vCPU-minutes."]}}